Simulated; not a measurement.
{"formula": "BiPdTe", "space_group": "P2_13", "property": "relaxed structure and formation energy", "method": {"name": "r²SCAN+rVV10", "program": "dft", "known_error": "On compounds with a large volume per atom in our tests, it missed measured formation enthalpies by 0.06 eV per atom and volumes by 1.7% on average. Its competing phases and elements may have used any of our builds. Put on one zero, their energies agreed within 0.13 meV per atom in nine of ten, but about one magnetic run in fifty ended in another state."}, "notes": ["A learned potential took the relaxation's first steps, and DFT finished it. No distortion of lower symmetry was looked for, except any that an order of spins or orbitals brings, so the crystal may be unstable against one.", "The values with spin–orbit coupling rest on a further run, with no atom moved. All the others leave it out. In our tests on four compounds of Pb, formation energies lay 0.12 eV per atom below measured enthalpies on average without the coupling, and 0.03 below with it.", "The hull is built from a list of measured and predicted phases of these elements, in the same method. Most of those were relaxed by a learned potential and then loosely by DFT, which in a few left the potential's cell as it was.", "In our tests the cohesive energies of 22 transition metals missed by 0.4 eV per atom on average, and a compound carries its elements' errors in proportion.", "Without spin–orbit coupling, which lowers free atoms of Tl, Pb, Bi and Po, the cohesive energy is too high.", "The states at the Fermi level are averaged over about 0.1 eV.", "Our list of phases has no other structure of this formula, so none was compared."], "values": {"formation_energy_eV_per_atom": -0.362, "energy_above_hull_meV_per_atom": 0, "cohesive_energy_eV_per_atom": 3.53, "band_gap_eV": 0.0, "states_at_fermi_level_per_eV_per_atom": 0.46, "unenhanced_sommerfeld_coefficient_mJ_per_K2_per_mol_of_atoms": 1.08, "density_g_per_cm3": 9.84, "volume_Å3_per_atom": 24.92, "magnetic_order": "none", "formation_energy_with_spin_orbit_eV_per_atom": -0.331, "band_gap_with_spin_orbit_eV": 0.0, "states_at_fermi_level_with_spin_orbit_per_eV_per_atom": 0.5, "dimensions_of_bonding": 3, "is_polar": false, "nearest_neighbours_Å": {"Pd–Te": 2.75, "Bi–Pd": 2.78}, "neighbours": {"Bi": "3 Pd at 2.78 Å and 7 Te (1 at 2.98, 3 at 3.69 and 3 at 3.75 Å)", "Pd": "3 Te at 2.75 Å and 3 Bi at 2.78 Å", "Te": "3 Pd at 2.75 Å and 7 Bi (1 at 2.98, 3 at 3.69 and 3 at 3.75 Å)"}, "lowest_mixture_of_other_formulas": [{"formula": "Pd2BiTe", "space_group": "P-6m2", "share_of_atoms": 0.533, "formation_energy_eV_per_atom": -0.362, "structure_is_by_analogy": true}, {"formula": "Bi2Te3", "space_group": "R-3m", "share_of_atoms": 0.333, "formation_energy_eV_per_atom": -0.268, "structure_is_from": "the Materials Project"}, {"formula": "PdBi", "space_group": "P6_3/mmc", "share_of_atoms": 0.133, "formation_energy_eV_per_atom": -0.306, "structure_is_from": "the Materials Project"}], "energy_above_that_mixture_meV_per_atom": -38}, "measured": ["Measured: band gap 0 eV (cobaltite type, a metal, no gap).", "Measured: density 10 g/cm³ (michenerite, X-ray density, approximate).", "Measured: density 10 g/cm³ (michenerite, calculated from X-ray cell)."], "structure": {"cell": {"a": 6.688}, "sites": [["Bi", "4a", 0.3688, 0.3688, 0.3688], ["Pd", "4a", 0.0038, 0.0038, 0.0038], ["Te", "4a", 0.626, 0.626, 0.626]], "relaxed_in": "r²SCAN+rVV10", "before_relaxation": {"source": "a calculated one from the Materials Project", "space_group": "P2_13", "cell": {"a": 6.724}, "sites": [["Bi", "4a", 0.3691, 0.3691, 0.3691], ["Pd", "4a", 0.004, 0.004, 0.004], ["Te", "4a", 0.6254, 0.6254, 0.6254]]}}, "notes_on_the_results": {"notes": ["Through its 7 Te, Bi shares faces with 6 Bi and 1 Pd, edges with 6 Bi and 6 Pd, and corners with 12 Bi and 6 Pd. Through its 3 Te, Pd shares a face with 1 Bi, edges with 6 Bi, and corners with 6 Bi and 6 Pd (Pd–Te–Pd 117°).", "The formation energy is relative to rhombohedral Bi, fcc Pd (ferromagnetic in r²SCAN+rVV10, unlike the real metal; the moments lower that metal by about 10 meV per Pd atom) and trigonal Te.", "The relaxed crystal is itself among the listed phases, one from the Materials Project, and the Materials Project or the COD lists a sample in its space group.", "No lower state came from starting with parallel spins."]}, "run_times": {"relaxation_and_ground_state": ["r²SCAN+rVV10 single point, 4 runs (12 atoms): from 12 s (108 k-points, light settings) to 25 s (108 k-points, spin-polarised, light settings) on 4 vCPUs (AMD EPYC), summing to 70 s.", "r²SCAN+rVV10 single point (12 atoms, 432 k-points): 12 s on 16 vCPUs (AMD EPYC).", "r²SCAN+rVV10 relaxation (12 atoms, 128 k-points, 5 steps): 9 s on 16 vCPUs (AMD EPYC).", "r²SCAN+rVV10 single point with band energies (12 atoms, 250 k-points, bands at 58 k-points): 15 s on 16 vCPUs (AMD EPYC).", "r²SCAN+rVV10 single point with density of states (12 atoms, 54 k-points, 432-point k-mesh for the density of states): 22 s on 4 vCPUs (AMD EPYC).", "r²SCAN+rVV10+SOC single point with density of states (12 atoms, 54 k-points, 432-point k-mesh for the density of states): 31 s on 16 vCPUs (AMD EPYC).", "Together these used 24 vCPU-minutes."]}}